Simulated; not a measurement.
{"formula": "Ba2MgAsP", "space_group": "Cmc2_1", "property": "Seebeck coefficient against doping and temperature", "of": {"carriers": "holes"}, "method": {"name": "Boltzmann equation at a constant relaxation time, on r²SCAN's bands with spin–orbit coupling and without rVV10", "program": "The DFT code and BoltzTraP2 26.3.1", "known_error": "In our only tests with gaps over 1 eV in r²SCAN, on three oxides and TiCoSb, whose gaps reach 2.2 eV, it fell short of all 14 measured coefficients, typically by a third. Our checks add no k-points between the lines that a note describes, so a value can occasionally be off by several times what they show, above all where many bands cross near an edge, as in a supercell."}, "notes": ["Each mass is that of one parabolic band with as many holes and the same conductivity or Seebeck coefficient.", "The values without an axis are for grains of all orientations side by side.", "While one sign of carrier conducts, the coefficient depends on how the relaxation time changes with energy, and not on its length. The second set of values has scattering in proportion to the density of states, which in doped crystals missed measurements by more, nearly always falling short, and sometimes had the wrong sign.", "The highest power factor is sought among the dopings of 10¹⁷ to 10²¹ per cm³ that give the coefficient the carriers' own sign, and leave the Fermi level within 0.5 eV of the gap.", "Doping only moves the Fermi level in the static crystal's bands, which is crude at 10²¹ per cm³. Phonon drag and polarons are left out, and whether the crystal can be so doped or so heated isn't calculated."], "caution": "Some of these results are doubtful; see the notes after them.", "structure": {"cell": {"a": 4.509, "b": 17.039, "c": 8.137}, "sites": [["Ba", "4a", 0, 0.0446, 0], ["Ba", "4a", 0, 0.2064, 0.3359], ["Mg", "4a", 0, 0.4058, 0.1432], ["As", "4a", 0, 0.4427, 0.8047], ["P", "4a", 0, 0.1666, 0.7128]], "relaxed_in": "r²SCAN+rVV10", "starting_structure": "a calculated one from the Open Quantum Materials Database"}, "values": {"net_doping_per_cm3": [1e+18, 1e+19, 1e+20, 1e+21], "seebeck_coefficient_microvolt_per_K": {"300 K": [458, 266, 113, 33], "600 K": [574, 377, 196, 69], "900 K": [619, 444, 255, 102]}, "seebeck_coefficient_with_scattering_by_density_of_states_microvolt_per_K": {"300 K": [390, 198, 47, -1], "600 K": [490, 294, 116, 8], "900 K": [510, 358, 170, 26]}, "seebeck_coefficient_by_axis_microvolt_per_K": {"a": {"300 K": [457, 265, 112, 34], "600 K": [572, 375, 195, 71], "900 K": [619, 444, 254, 104]}, "b": {"300 K": [447, 254, 92, 49], "600 K": [548, 351, 170, 95], "900 K": [602, 431, 245, 132]}, "c": {"300 K": [472, 281, 134, 26], "600 K": [596, 399, 216, 52], "900 K": [628, 454, 260, 83]}}, "conductivity_over_relaxation_time_1e18_per_ohm_m_s": {"300 K": [0.04, 0.39, 3.2, 18], "600 K": [0.03, 0.3, 2.7, 17], "900 K": [0.024, 0.23, 2.2, 15]}, "conductivity_over_relaxation_time_by_axis_1e18_per_ohm_m_s": {"a": {"300 K": [0.08, 0.78, 6.3, 35], "600 K": [0.059, 0.58, 5.2, 33], "900 K": [0.046, 0.45, 4.2, 29]}, "b": {"300 K": [0.02, 0.19, 1.4, 4.6], "600 K": [0.013, 0.12, 1.0, 5.1], "900 K": [0.009, 0.087, 0.78, 5.1]}, "c": {"300 K": [0.022, 0.21, 2.0, 16], "600 K": [0.019, 0.19, 1.8, 13], "900 K": [0.016, 0.16, 1.5, 11]}}, "undoped_seebeck_coefficient_microvolt_per_K": {"600 K": -304, "900 K": -266}, "undoped_seebeck_coefficient_with_scattering_by_density_of_states_microvolt_per_K": {"600 K": -594, "900 K": -455}, "undoped_seebeck_coefficient_by_axis_microvolt_per_K": {"a": {"600 K": -298, "900 K": -259}, "b": {"600 K": -359, "900 K": -293}, "c": {"600 K": -286, "900 K": -270}}, "undoped_conductivity_over_relaxation_time_1e18_per_ohm_m_s": {"600 K": 9.2e-05, "900 K": 0.006}, "undoped_conductivity_over_relaxation_time_by_axis_1e18_per_ohm_m_s": {"a": {"600 K": 0.00018, "900 K": 0.011}, "b": {"600 K": 4.1e-05, "900 K": 0.0024}, "c": {"600 K": 5.7e-05, "900 K": 0.004}}, "undoped_carriers_of_each_sign_per_cm3": {"600 K": 1100000000000000.0, "900 K": 8.2e+16}, "fermi_level_below_the_valence_band_top_eV": {"300 K": [-0.07, -0.01, 0.08, 0.28], "600 K": [-0.21, -0.09, 0.04, 0.26], "900 K": [-0.39, -0.21, -0.02, 0.23]}, "conductivity_mass_in_electron_masses": {"300 K": [0.7, 0.72, 0.87, 1.5], "600 K": [0.93, 0.94, 1.0, 1.7], "900 K": [1.2, 1.2, 1.3, 1.9]}, "seebeck_mass_in_electron_masses": {"300 K": [0.76, 0.77, 0.9, 1.1], "600 K": [0.93, 0.94, 1.0, 1.2], "900 K": [1.1, 1.1, 1.1, 1.2]}, "highest_power_factor_over_relaxation_time_1e10_W_per_m_K2_s": {"300 K": 4.2, "600 K": 11, "900 K": 18}, "doping_at_that_power_factor_per_cm3": {"300 K": 1e+20, "600 K": 2e+20, "900 K": 4e+20}, "seebeck_coefficient_at_that_power_factor_microvolt_per_K": {"300 K": 110, "600 K": 142, "900 K": 156}, "gap_of_these_bands_eV": 1.1}, "ground_state": {"method": "r²SCAN+rVV10", "program": "dft", "energy_above_hull_meV_per_atom": 1, "magnetic_order": "none"}, "notes_on_the_results": {"notes": ["The undoped crystal's own electrons and holes change the coefficient by 10 μV/K or more up to 10¹⁸ per cm³ at 900 K, and the second set's often at heavier doping and lower temperature too. Those values hang on the gap, and on giving electrons and holes the same relaxation time. r²SCAN usually makes a gap too narrow. HSE06 gives these bands a gap of 1.37 eV.", "The bands have a gap of 1.10 eV, against a gap of 1.12 eV without spin–orbit coupling.", "Within 0.3 eV of their top, the valence bands have maxima at Γ (one valley) and at Γ (one valley, 0.25 eV lower).", "The sums count the calculated bands' states within 1.2 eV of the band edges, with BoltzTraP2's limit on the Fermi function's argument (fd._FD_XMAX) set to 60. For the second set, our script finds the mean squared velocity at each energy in bins of 0.005 meV, on up to eight randomly shifted k-meshes.", "BoltzTraP2 interpolated the bands from 334 k-points that symmetry leaves distinct, and misses further points near the edges by about 1 meV. The crystal's lattice planes lie up to 8.5 Å apart, so each k-point near a band edge was put on a line of 16 across the zone, at right angles to those planes. As a check, the sums were repeated with lines of half as many, and with a Fourier series that is smoother from one line to the next, each time with other random shifts. That changes the given tables of Seebeck coefficients and conductivities by 1% or less, with a coefficient's size taken as at least 86 μV/K and at most 500.", "The undoped values hang on the gap, and the coefficient above all on the assumption that electrons and holes have the same relaxation time. At 600 and 900 K they hold only for a perfect crystal, since a real one's defects can outnumber so few carriers. At 300 K so few carriers cross the gap that they aren't given.", "The remaining notes are on the crystal's structure and ground state.", "At its size, the gap in r²SCAN+rVV10 is typically 20 to 40% too narrow, by our tests, and can be under half the real one."]}, "run_times": {"this_property": ["r²SCAN single point, 2 runs (10 atoms): 10 s (45 k-points) and 25 s (144 k-points) on 4 vCPUs (AMD EPYC).", "r²SCAN single point with band energies, 2 runs (10 atoms, 45 k-points): 18 s (bands at 17 k-points) and 28 s (bands at 62 k-points) on 4 vCPUs (AMD EPYC).", "r²SCAN+SOC single point with band energies, 3 runs (10 atoms, 45 k-points): from 36 s (bands at 34 k-points) to 49 s (bands at 81 k-points) on 16 vCPUs (Intel Xeon), summing to 2.0 min.", "r²SCAN+SOC single point with band energies (10 atoms, 45 k-points, bands at 193 k-points): 2.9 min on 16 vCPUs (Intel Xeon).", "BoltzTraP2, band interpolation and Boltzmann transport, 3 runs (10 atoms, 20 bands): from 14 s (221 irreducible k-points) to 16 s (334 irreducible k-points) on 4 vCPUs (Intel Xeon), summing to 44 s.", "BoltzTraP2, band interpolation and search for valleys (10 atoms, 20 bands, 147 irreducible k-points): 2 s on 4 vCPUs (AMD EPYC).", "Together these used 87 vCPU-minutes."]}}